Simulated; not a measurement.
{"formula": "Cs4CuP2", "space_group": "R-3m", "property": "band gap", "method": {"name": "HSE06, without phonons or spin–orbit coupling", "program": "dft", "known_error": "In our tests HSE06 and r²SCAN disagreed on which magnets are half-metals, as on Co₂MnSi and Co₂FeSi, and we have no test of one spin's gap against measurement."}, "notes": ["HSE06 exaggerates a metal's splitting of the spins, and can make a half-metal of one that really has no such gap, or no moments.", "The remaining notes are on the crystal's structure and ground state.", "r²SCAN+rVV10 can give a metal moments that are too large, or that the real one lacks, and can choose the wrong order."], "values": {"band_gap_eV": 0.0, "gap_of_one_spin_eV": 1.87, "sizes_of_the_largest_moments_within_atomic_spheres_μB": {"Cu": 0.15, "P": 0.15}}, "structure": {"cell": {"a": 6.019, "c": 27.172}, "sites": [["Cs", "6c", 0, 0, 0.2093], ["Cs", "6c", 0, 0, 0.3724], ["Cu", "3a", 0, 0, 0], ["P", "6c", 0, 0, 0.0792]], "relaxed_in": "r²SCAN+rVV10", "starting_structure": "a calculated one from the Alexandria database"}, "ground_state": {"method": "r²SCAN+rVV10", "program": "dft", "energy_above_hull_meV_per_atom": 54, "band_gap_eV": 0.0, "magnetic_order": "ferromagnetic"}, "notes_on_the_results": {"notes": ["It is a half-metal in HSE06: the majority spin has a gap of 1.87 eV, with the Fermi level about 0.5 eV above the gap's lower edge.", "In r²SCAN+rVV10 it is a half-metal too."]}, "run_times": {"this_property": ["HSE06 single point with band energies (7 atoms, 64 k-points, bands at 6 k-points, spin-polarised): 56 s on 16 vCPUs (Intel Xeon)."]}}